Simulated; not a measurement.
{"formula": "MgMo2O2(PO4)2", "space_group": "P1", "property": "band gap", "method": {"name": "HSE06, without phonons or spin–orbit coupling", "program": "dft", "known_error": "In our one test on a magnet of a 4d or 5d metal HSE06's gap was about 2 eV wider than the measured one, and in 44 magnetic insulators of 3d metals it missed by 0.7 eV on average."}, "notes": ["Those differ slightly, which adds to the error of any difference between the runs, and can by itself fail a check.", "Whether the gap is direct is judged in the zone of the magnetic cell, which is twice as large as the crystal's primitive cell and folds its bands.", "An atomic sphere holds only a third to three quarters of a 4d or 5d ion's spin.", "The remaining notes are on the crystal's structure and ground state.", "The gap in r²SCAN+U may be too narrow, but a U on Mo or W can also open a gap in a crystal that is really a metal.", "r²SCAN+U can choose the wrong magnetic order, or give one to a crystal that really has none."], "caution": "Some of these results are doubtful; see the notes after them.", "values": {"band_gap_eV": 1.61, "gap_type": "direct", "least_direct_gap_eV": 1.61, "sizes_of_the_largest_moments_within_atomic_spheres_μB": {"Mo": 1.41, "O": 0.17}}, "structure": {"cell": {"a": 5.309, "b": 5.491, "c": 7.296, "alpha": 108.14, "beta": 107.54, "gamma": 96.33}, "sites": [["Mg", "1a", 0, 0, 0], ["Mo", "1a", 0.7391, 0.3769, 0.7316], ["Mo", "1a", 0.7425, 0.4091, 0.2429], ["P", "1a", 0.072, 0.0204, 0.4823], ["P", "1a", 0.419, 0.7615, 0.9899], ["O", "1a", 0.0515, 0.725, 0.3742], ["O", "1a", 0.118, 0.6612, 0.8507], ["O", "1a", 0.3581, 0.1517, 0.6306], ["O", "1a", 0.4219, 0.0565, 0.0945], ["O", "1a", 0.4834, 0.6181, 0.1412], ["O", "1a", 0.6244, 0.7365, 0.8784], ["O", "1a", 0.6802, 0.4415, 0.4735], ["O", "1a", 0.8385, 0.3016, 1.0019], ["O", "1a", 0.8817, 0.0517, 0.6061], ["O", "1a", 0.9902, 0.1339, 0.3049]], "relaxed_in": "r²SCAN+U (U = 2.7 eV on Mo)", "starting_structure": "a calculated one from the Materials Project"}, "ground_state": {"method": "r²SCAN+U", "program": "dft", "energy_above_hull_meV_per_atom": 38, "band_gap_eV": 1.33, "magnetic_order": "antiferromagnetic"}, "notes_on_the_results": {"notes": ["HSE06 can hold up moments and open a false gap in a compound of a 4d or 5d metal that is really a metal, as many ruthenates and molybdates are.", "The remaining notes are on the crystal's structure and ground state.", "Started from a learned potential's guess instead, DFT relaxes the crystal into another form, with space group P1 and 12.37 Å³ per atom, which is 6 meV per atom lower, and which the energy above the hull doesn't count."]}, "run_times": {"this_property": ["HSE06 single point with band energies (30 atoms, 3×3×3 k-mesh, bands at 7 k-points, spin-polarised): 2.8 min on 16 vCPUs (AMD EPYC).", "PBEsol+U single point, 2 runs (30 atoms, 8 k-points, spin-polarised): 15 s each on 4 vCPUs (AMD EPYC).", "PBEsol+U search for the lowest filling of the orbitals (30 atoms, 8 k-points, spin-polarised, light settings): 27 s on 4 vCPUs (AMD EPYC).", "HSE06 single point with band energies (30 atoms, 3×3×3 k-mesh, bands at 7 k-points, spin-polarised): 16 min on 16 vCPUs (AMD EPYC).", "Together these used 5.0 vCPU-hours."]}}